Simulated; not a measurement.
{"formula": "AlNbO4", "space_group": "C2/m", "property": "core-level binding energy in X-ray photoemission", "of": {"line": "Al 2p3/2"}, "method": {"name": "HSE06 without the valence electrons' spin–orbit coupling, with a core electron taken out of one atom in a supercell of 72 atoms, and the valence electrons relaxed (ΔSCF)", "program": "dft", "known_error": "In our tests without moments, this calculation in HSE06 missed 25 measured lines of B to Ti by 0.45 eV on average, mostly on the low side."}, "notes": ["The hole leaves the supercell charged. The DFT code adds 0.55 eV for its periodic images, with the electrons' permittivity of 3.6 to 4.1 that it gives in r²SCAN.", "Counted from the valence band's top, an energy tells as much of that top as of the atom's charge, and a spectrum that is counted from the Fermi level would lie higher.", "The energies are the calculation's own, with no measured line to set their scale. In the supercell, the DFT code's search for a lower state of the electrons was off. Satellites, vibrations and surfaces are left out.", "The remaining notes are on the crystal's structure and ground state.", "In a wide-gap oxide of Ti, V, Nb, Ta, Mo or W, the gap in r²SCAN is typically 0 to 15% below the measured edge of absorption, by our tests."], "structure": {"cell": {"a": 12.135, "b": 3.766, "c": 6.482, "beta": 107.77}, "sites": [["Al", "4i", 0.2021, 0, 0.3235], ["Nb", "4i", 0.1047, 0, 0.7369], ["O", "4i", 0.0572, 0, 0.3624], ["O", "4i", 0.1409, 0, 0.0265], ["O", "4i", 0.2631, 0, 0.6418], ["O", "4i", 0.3575, 0, 0.2964]], "relaxed_in": "r²SCAN", "starting_structure": "a calculated one from the Materials Project"}, "values": {"binding_energy_from_the_valence_band_top_eV": 70.55, "counted_from": "the valence band's top"}, "ground_state": {"method": "r²SCAN", "program": "dft", "energy_above_hull_meV_per_atom": 0, "magnetic_order": "none"}, "notes_on_the_results": {"notes": ["The same calculation in plain r²SCAN gives 72.88 eV. Part of that difference is the core's own, and alike in all of the element's crystals."]}, "run_times": {"this_property": ["HSE06 single point (12 atoms, 60 k-points): 11 s on 16 vCPUs (AMD EPYC).", "r²SCAN DFPT permittivity and Born charges with their ground state (12 atoms, 72 k-points, further k-points of its own for the field's response): 8 s on 16 vCPUs (AMD EPYC).", "pydefect, image-charge correction: 2 s on 4 vCPUs (Intel Xeon).", "HSE06 ΔSCF core-level binding energy from a ground state and a spin-polarised core-hole run (72 atoms, 9 k-points): 23 min on 16 vCPUs (AMD EPYC).", "r²SCAN single point (12 atoms, 54 k-points): 7 s on 4 vCPUs (AMD EPYC).", "r²SCAN ΔSCF core-level binding energy from a ground state and a spin-polarised core-hole run (72 atoms, 9 k-points): 66 s on 16 vCPUs (AMD EPYC).", "Together these used 6.5 vCPU-hours."]}}